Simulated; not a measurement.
{"formula": "Mn4InSnC2", "space_group": "P-6m2", "property": "relaxed structure and formation energy", "method": {"name": "r²SCAN", "program": "dft", "known_error": "On magnetic metals in our tests, it missed measured formation enthalpies by 0.08 eV per atom and volumes by 2% on average. Its competing phases and elements may have used any of our builds. Put on one zero, their energies agreed within 0.13 meV per atom in nine of ten, but about one magnetic run in fifty ended in another state."}, "notes": ["A learned potential took the relaxation's first steps, and DFT finished it. No distortion of lower symmetry was looked for, except any that an order of spins or orbitals brings, so the crystal may be unstable against one.", "The values with spin–orbit coupling rest on a further run, with no atom moved and the spins started along c. All the others leave it out.", "The hull is built from a list of measured and predicted phases of these elements, in the same method. Most of those were relaxed by a learned potential and then loosely by DFT, which in a few left the potential's cell as it was.", "In our tests the cohesive energies of 22 transition metals missed by 0.4 eV per atom on average, and a compound carries its elements' errors in proportion.", "The states at the Fermi level are averaged over about 0.1 eV.", "A label such as Mn1 counts that element's sites, in the structure's order.", "Our list of phases has no other structure of this formula, so none was compared.", "r²SCAN puts grey tin, the reference for Sn, about 0.1 eV per atom too far below white tin, the metal (against the real difference in Mehl et al., arXiv:2010.07168). So a metal's formation energy can be about 0.1 eV too high for each Sn atom, as our fit to measured intermetallics also finds, with a wide scatter. That changes its energy above the hull only where elemental Sn is a competing phase.", "r²SCAN can give a metal moments that are too large, or that the real one lacks, and can choose the wrong order."], "values": {"formation_energy_eV_per_atom": 0.006, "energy_above_hull_meV_per_atom": 95, "cohesive_energy_eV_per_atom": 4.22, "band_gap_eV": 0.0, "states_at_fermi_level_per_eV_per_atom": 0.38, "unenhanced_sommerfeld_coefficient_mJ_per_K2_per_mol_of_atoms": 0.9, "density_g_per_cm3": 7.49, "volume_Å3_per_atom": 13.22, "magnetic_order": "antiferromagnetic", "kind_of_order_is_decided_in_this_method": true, "net_moment_μB_per_formula_unit": 0.0, "formation_energy_with_spin_orbit_eV_per_atom": 0.005, "band_gap_with_spin_orbit_eV": 0.0, "states_at_fermi_level_with_spin_orbit_per_eV_per_atom": 0.38, "dimensions_of_bonding": 3, "is_polar": false, "nearest_neighbours_Å": {"Mn–C": 2.01, "Mn–In": 2.87, "Mn–Sn": 2.92}, "neighbours": {"Mn1": "3 C at 2.02 Å, 9 Mn (3 at 2.63 and 6 at 3.05 Å) and 3 Sn at 2.92 Å", "Mn2": "3 C at 2.01 Å, 9 Mn (3 at 2.63 and 6 at 3.05 Å) and 3 In at 2.87 Å", "In": "6 Mn at 2.87 Å and 6 In at 3.05 Å [anticuboctahedron]", "Sn": "6 Mn at 2.92 Å and 6 Sn at 3.05 Å [anticuboctahedron]", "C": "6 Mn (3 at 2.01 and 3 at 2.02 Å) [CMn₆ octahedron, angles 81 to 99°]"}, "lowest_mixture_of_other_formulas": [{"formula": "Mn3InC", "space_group": "Pm-3m", "share_of_atoms": 0.625, "formation_energy_eV_per_atom": -0.112, "structure_is_from": "the Materials Project"}, {"formula": "Mn3SnC", "space_group": "Pm-3m", "share_of_atoms": 0.208, "formation_energy_eV_per_atom": -0.094, "structure_is_from": "the Materials Project"}, {"formula": "C", "share_of_atoms": 0.083}, {"formula": "Sn", "share_of_atoms": 0.083}], "energy_above_that_mixture_meV_per_atom": 95}, "structure": {"cell": {"a": 3.055, "c": 13.087}, "sites": [["Mn", "2g", 0, 0, 0.322], ["Mn", "2h", "1/3", "2/3", 0.1733], ["In", "1a", 0, 0, 0], ["Sn", "1d", "1/3", "2/3", 0.5], ["C", "2i", "2/3", "1/3", 0.2462]], "relaxed_in": "r²SCAN", "before_relaxation": {"source": "a calculated one from the Open Quantum Materials Database", "space_group": "P-6m2", "cell": {"a": 3.056, "c": 12.709}, "sites": [["Mn", "2g", 0, 0, 0.3273], ["Mn", "2h", "1/3", "2/3", 0.177], ["In", "1a", 0, 0, 0], ["Sn", "1d", "1/3", "2/3", 0.5], ["C", "2i", "2/3", "1/3", 0.2506]]}}, "notes_on_the_results": {"notes": ["Through its 3 C, each Mn shares edges with 3 Mn, and corners with 9 Mn (Mn–C–Mn 98 to 179°). That count leaves out In and Sn.", "The formation energy is relative to antiferromagnetic δ-Mn (lower in r²SCAN than its usual form), tetragonal In, grey Sn and graphite."]}, "run_times": {"relaxation_and_ground_state": ["The learned potential PET-OMat, first guess at the structure, which DFT may not use (8 atoms): 13 s on 4 vCPUs (AMD EPYC).", "r²SCAN single point, 19 runs: from 7 s (8 atoms, 128 k-points, spin-polarised) to 70 s (8 atoms, 1,024 k-points, spin-polarised) on 4 vCPUs (Intel Xeon), summing to 9.0 min.", "r²SCAN single point, 12 runs (spin-polarised): from 10 s (16 atoms, 288 k-points, light settings) to 27 s (8 atoms, 1,024 k-points) on 16 vCPUs, summing to 3.7 min.", "r²SCAN relaxation, 9 runs (spin-polarised): from 15 s (8 atoms, 432 k-points, 8 steps) to 60 s (16 atoms, 192 k-points, 7 steps) on 16 vCPUs, summing to 4.9 min.", "r²SCAN single point with band energies (16 atoms, 512 k-points, bands at 116 k-points, spin-polarised): 62 s on 16 vCPUs (Intel Xeon).", "r²SCAN single point with density of states (16 atoms, 200 k-points, 1,600-point k-mesh for the density of states, spin-polarised): 27 s on 16 vCPUs (AMD EPYC).", "r²SCAN+SOC single point with density of states (16 atoms, 200 k-points, 1,600-point k-mesh for the density of states): 37 s on 16 vCPUs (AMD EPYC).", "Together these used 3.5 vCPU-hours."]}}